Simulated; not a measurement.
{"material": "amorphous Nb₀.₉La₀.₁O₂.₄ on GaN", "family": "amorphous insulators on GaN and silicon carbide", "design": {"channel": "GaN", "host": "Nb", "guest": "La", "share": 0.1, "nitrogen": 0}, "what": "one cell of amorphous Nb₀.₉La₀.₁O₂.₄", "formula": "La3Nb27O72", "method": "Quenched from the melt with the learned potential PET-MAD, which also gave the vibrations, and relaxed with its cell in r²SCAN (our DFT code). The gap with vibrations is from one snapshot, so its difference from the gap at rest is noisy. A gap is at Γ. It passes over one filled level for every 20 anions, and up to as many empty ones that are spread over fewer than ten atoms. The number of empty levels that are passed over is 1 in r²SCAN, 0 in HSE06, and in dielectric-dependent PBE0 0 at rest and 1 in the snapshot. So those four gaps may not all end on the same level. With no empty level passed over in each, and the same filled ones, the gaps would be 3.53, 4.56, 5.20 and 4.82 eV. Our DFT code is version 0.2.0, and VASP is version 6.6.1, in our patched build r10. PET-MAD gives forces in two ways, as the gradient of its energy and by a quicker direct prediction, which needn't agree with it. This cell was quenched with the gradient, and the glasses in the method's own check against measurements with the direct forces. The optical permittivity is from r²SCAN in VASP.", "check_against_measurements": {"summary": "Barriers for holes were compared with 18 photoemission values from three groups, mostly of simple oxides on GaN. A change of insulator within one group's values was 0.63 eV off, against 1.03 eV for predicting no change, but among the metal oxides alone it was hardly better than predicting no change. Barriers for electrons failed the same check (1.6 eV off, no better than no change), and oxynitrides, the interface's own dipole and the other properties are unchecked.", "properties": {"barrier for holes": {"bar": "missed, with an error in a change of 0.63 eV, where 0.5 was allowed and predicting no change gives 1.03", "least_change_taken_as_resolved": "0.65 eV"}}, "failed": {"barrier for electrons": "an error in a change of 1.63 eV, against a bar of 0.50 and 1.60 for predicting no change"}}, "known_limit": "Against 12 measured cases on GaN and SiC, ten of this method's conduction edges were within about 0.8 eV, as often high as low. MgO's was about 3 eV too low, and that of an oxide of Al and Ti 1.5 eV too high. So a change in the barrier for electrons between insulators was no better than predicting none.", "caveats": ["By our own rule, a cell is partly crystallised if its cations' strongest Bragg peak is over half a perfect crystal's. Glassy ones have 0.15 to 0.4 of it, and some lie between.", "The hybrid's gaps of these glasses can miss those of real films by about 2 eV either way. Silica's is 9.9 eV against a measured 8.9 (Afanas'ev and Stesmans, 2000), and MgO's barriers on GaN are 2.3 eV for holes and 0.1 for electrons, against a measured 1.2 and 2.8 (Supardan and colleagues, 2019)."], "quench_ps": 13.8, "partly_crystallised": false, "density_g_cm3": 4.209, "optical_permittivity_zz": 4.237, "gap_ev": {"r2scan": 3.58, "hse06": 4.56, "dielectric_dependent_pbe0": 5.197, "dielectric_dependent_pbe0_with_vibrations": 4.9}, "cations": {"La": {"anions_around": 8.333, "median_bond_angstrom": 2.504}, "Nb": {"anions_around": 5.37, "median_bond_angstrom": 1.939}}, "largest_force_left_ev_angstrom": 0.205, "structure_from_learned_potential": {"lattice_angstrom": [[11.856, 0.0, 0.0], [0.0, 11.856, 0.0], [0.0, 0.0, 11.856]], "sites_fractional": [["La", 0.8788, 0.2659, 0.4701], ["Nb", 0.0195, 0.747, 0.0509], ["O", 0.4187, 0.7281, 0.985], ["O", 0.2759, 0.2362, 0.9701], ["Nb", 0.8543, 0.0389, 0.2328], ["O", 0.453, 0.6357, 0.542], ["O", 0.8514, 0.0505, 0.877], ["Nb", 0.7785, 0.9299, 0.9446], ["O", 0.2364, 0.6708, 0.6271], ["O", 0.5456, 0.9749, 0.5443], ["La", 0.6579, 0.8329, 0.3719], ["O", 0.1296, 0.8519, 0.0781], ["O", 0.4653, 0.7891, 0.3563], ["O", 0.3379, 0.4804, 0.0232], ["Nb", 0.2548, 0.1717, 0.682], ["Nb", 0.1306, 0.2065, 0.0204], ["O", 0.4818, 0.4378, 0.408], ["O", 0.8991, 0.4393, 0.5852], ["O", 0.6259, 0.0711, 0.7351], ["O", 0.6265, 0.6194, 0.3896], ["Nb", 0.8085, 0.5051, 0.6846], ["O", 0.7611, 0.8707, 0.7741], ["O", 0.7144, 0.2742, 0.1044], ["O", 0.8612, 0.1908, 0.2591], ["O", 0.8717, 0.621, 0.018], ["O", 0.5384, 0.8841, 0.1196], ["O", 0.6804, 0.7768, 0.9727], ["O", 0.9365, 0.3886, 0.2933], ["Nb", 0.4412, 0.643, 0.378], ["O", 0.2868, 0.6313, 0.3744], ["Nb", 0.1089, 0.7493, 0.5714], ["Nb", 0.3581, 0.5644, 0.6495], ["O", 0.2478, 0.6681, 0.1555], ["Nb", 0.5554, 0.1233, 0.4696], ["Nb", 0.2746, 0.3995, 0.8933], ["O", 0.5258, 0.8474, 0.7798], ["O", 0.0108, 0.7426, 0.691], ["O", 0.9154, 0.4851, 0.8171], ["O", 0.6774, 0.4628, 0.5819], ["Nb", 0.4845, 0.0145, 0.1841], ["Nb", 0.5582, 0.4839, 0.8648], ["O", 0.9714, 0.0779, 0.4803], ["O", 0.1628, 0.8283, 0.3033], ["O", 0.102, 0.2764, 0.1602], ["Nb", 0.7974, 0.3639, 0.1841], ["O", 0.584, 0.5669, 0.9964], ["O", 0.1203, 0.096, 0.7138], ["O", 0.1567, 0.8962, 0.5367], ["O", 0.2711, 0.2036, 0.5281], ["O", 0.5084, 0.1319, 0.0925], ["Nb", 0.9789, 0.4951, 0.9567], ["O", 0.8983, 0.2075, 0.681], ["Nb", 0.1407, 0.6608, 0.2971], ["Nb", 0.048, 0.964, 0.4278], ["O", 0.069, 0.2862, 0.4332], ["O", 0.73, 0.856, 0.5658], ["Nb", 0.8667, 0.8268, 0.6498], ["O", 0.9911, 0.958, 0.2604], ["O", 0.812, 0.6579, 0.6657], ["Nb", 0.7229, 0.6491, 0.0757], ["O", 0.0796, 0.6269, 0.9658], ["O", 0.628, 0.9846, 0.9362], ["O", 0.0286, 0.1867, 0.9025], ["O", 0.41, 0.9691, 0.9467], ["O", 0.3384, 0.4342, 0.5768], ["O", 0.9522, 0.8371, 0.5015], ["O", 0.7303, 0.5061, 0.156], ["Nb", 0.621, 0.9311, 0.6841], ["O", 0.4899, 0.2313, 0.56], ["Nb", 0.0915, 0.3551, 0.2998], ["O", 0.2469, 0.3067, 0.7591], ["O", 0.1247, 0.5094, 0.2641], ["O", 0.9117, 0.4007, 0.059], ["O", 0.0752, 0.6576, 0.4455], ["O", 0.131, 0.0667, 0.0864], ["O", 0.6954, 0.4471, 0.8051], ["O", 0.3716, 0.0997, 0.7454], ["O", 0.4603, 0.3591, 0.8769], ["O", 0.9121, 0.8384, 0.9777], ["O", 0.1622, 0.0447, 0.3413], ["Nb", 0.1749, 0.9576, 0.2061], ["Nb", 0.9634, 0.1065, 0.7673], ["La", 0.4983, 0.1432, 0.8934], ["O", 0.7887, 0.9919, 0.0976], ["O", 0.2806, 0.5205, 0.7986], ["O", 0.0091, 0.6979, 0.1997], ["O", 0.78, 0.9776, 0.3475], ["O", 0.5603, 0.0168, 0.3225], ["O", 0.6975, 0.1695, 0.4707], ["O", 0.4892, 0.5703, 0.7556], ["Nb", 0.3759, 0.6174, 0.0909], ["Nb", 0.5115, 0.8583, 0.9482], ["O", 0.3276, 0.9805, 0.1922], ["O", 0.9376, 0.9625, 0.6922], ["Nb", 0.3699, 0.3044, 0.4435], ["O", 0.4656, 0.5952, 0.2164], ["Nb", 0.6333, 0.47, 0.4328], ["O", 0.121, 0.4003, 0.9478], ["O", 0.4491, 0.1998, 0.3558], ["O", 0.7242, 0.3767, 0.3474], ["O", 0.7286, 0.7358, 0.1979], ["O", 0.2641, 0.3491, 0.3421]]}, "structure_after_r2scan": {"lattice_angstrom": [[11.955, 0.16, -0.287], [0.16, 11.957, 0.176], [-0.287, 0.176, 11.265]], "sites_fractional": [["La", 0.8581, 0.2727, 0.47], ["Nb", 0.0291, 0.745, 0.0478], ["O", 0.418, 0.7283, 0.9902], ["O", 0.2645, 0.2307, 0.001], ["Nb", 0.8526, 0.0437, 0.2353], ["O", 0.4555, 0.6392, 0.567], ["O", 0.8498, 0.0523, 0.8765], ["Nb", 0.7801, 0.9288, 0.937], ["O", 0.2591, 0.685, 0.682], ["O", 0.5418, 0.9607, 0.5207], ["La", 0.6392, 0.8438, 0.3431], ["O", 0.1329, 0.8583, 0.0696], ["O", 0.4491, 0.7921, 0.3642], ["O", 0.3417, 0.4753, 0.0307], ["Nb", 0.2544, 0.1445, 0.6742], ["Nb", 0.1138, 0.226, 0.0321], ["O", 0.4882, 0.4494, 0.4066], ["O", 0.912, 0.4424, 0.5765], ["O", 0.626, 0.0604, 0.7064], ["O", 0.6163, 0.6319, 0.3795], ["Nb", 0.8175, 0.5096, 0.6686], ["O", 0.7639, 0.8668, 0.768], ["O", 0.6893, 0.3555, 0.0254], ["O", 0.8288, 0.1987, 0.2009], ["O", 0.8863, 0.616, 0.0261], ["O", 0.5532, 0.8828, 0.1296], ["O", 0.6816, 0.7769, 0.9761], ["O", 0.9192, 0.3786, 0.2906], ["Nb", 0.444, 0.6471, 0.3987], ["O", 0.2891, 0.6199, 0.3808], ["Nb", 0.1329, 0.7611, 0.6123], ["Nb", 0.3726, 0.5571, 0.6827], ["O", 0.2269, 0.661, 0.1582], ["Nb", 0.546, 0.1217, 0.4686], ["Nb", 0.3088, 0.3694, 0.9076], ["O", 0.5273, 0.8398, 0.7774], ["O", 0.0165, 0.7581, 0.7136], ["O", 0.928, 0.4903, 0.8078], ["O", 0.7009, 0.4528, 0.538], ["Nb", 0.4732, 0.0204, 0.1481], ["Nb", 0.605, 0.4443, 0.9107], ["O", 0.9492, 0.0855, 0.4289], ["O", 0.1611, 0.8329, 0.3171], ["O", 0.0959, 0.2872, 0.1826], ["Nb", 0.8009, 0.3639, 0.1706], ["O", 0.6134, 0.5698, 0.0011], ["O", 0.1086, 0.1044, 0.7105], ["O", 0.1546, 0.9089, 0.5584], ["O", 0.2657, 0.2069, 0.5221], ["O", 0.5137, 0.1404, 0.0636], ["Nb", 0.9962, 0.4913, 0.954], ["O", 0.8799, 0.2156, 0.6768], ["Nb", 0.1435, 0.6687, 0.3192], ["Nb", 0.0495, 0.9696, 0.4237], ["O", 0.0565, 0.2918, 0.4588], ["O", 0.7268, 0.8501, 0.5517], ["Nb", 0.873, 0.8315, 0.635], ["O", 0.9886, 0.9505, 0.2567], ["O", 0.8267, 0.6603, 0.6439], ["Nb", 0.7445, 0.6509, 0.0841], ["O", 0.0866, 0.6232, 0.9612], ["O", 0.6299, 0.98, 0.9244], ["O", 0.0158, 0.1969, 0.9023], ["O", 0.4222, 0.9653, 0.96], ["O", 0.3671, 0.4293, 0.5912], ["O", 0.95, 0.8462, 0.493], ["O", 0.7406, 0.5146, 0.1889], ["Nb", 0.6209, 0.9168, 0.6695], ["O", 0.4758, 0.212, 0.5815], ["Nb", 0.0912, 0.3653, 0.3271], ["O", 0.3043, 0.249, 0.7812], ["O", 0.0858, 0.5236, 0.3104], ["O", 0.9141, 0.3967, 0.0536], ["O", 0.0988, 0.6748, 0.4826], ["O", 0.1029, 0.0806, 0.1003], ["O", 0.7026, 0.4548, 0.7886], ["O", 0.3588, 0.0393, 0.716], ["O", 0.4716, 0.343, 0.8992], ["O", 0.9135, 0.8298, 0.9709], ["O", 0.1643, 0.044, 0.3461], ["Nb", 0.1706, 0.9607, 0.1984], ["Nb", 0.9555, 0.1121, 0.7643], ["La", 0.4933, 0.128, 0.8506], ["O", 0.796, 0.978, 0.1001], ["O", 0.2656, 0.4719, 0.7915], ["O", 0.0119, 0.7101, 0.2044], ["O", 0.7587, 0.9933, 0.3384], ["O", 0.5297, 0.0369, 0.3033], ["O", 0.685, 0.1663, 0.4759], ["O", 0.4816, 0.5446, 0.7974], ["Nb", 0.3577, 0.6181, 0.0922], ["Nb", 0.5209, 0.8446, 0.9499], ["O", 0.317, 0.9905, 0.1723], ["O", 0.9262, 0.9749, 0.679], ["Nb", 0.3732, 0.3153, 0.465], ["O", 0.453, 0.6001, 0.2187], ["Nb", 0.6371, 0.4732, 0.3879], ["O", 0.1251, 0.3928, 0.9559], ["O", 0.4573, 0.2311, 0.3618], ["O", 0.7024, 0.3476, 0.3151], ["O", 0.7508, 0.7401, 0.2069], ["O", 0.2548, 0.3666, 0.3596]]}, "run_times": ["r²SCAN and HSE06 on the channel's crystal in our DFT code (4 atoms): 11 s on 16 vCPUs (Intel Xeon).", "melt and quench of the insulator on the channel with PET-MAD, 10 runs (279 atoms): 1,283 to 3,893 s each on 16 vCPUs (AMD EPYC).", "r²SCAN relaxation of the stack in our DFT code, 10 runs (369 atoms): 440 to 789 s each on 16 vCPUs (AMD EPYC, Intel Xeon).", "melt, quench and vibrations of the glass with PET-MAD, on its energy's gradient, 6 runs (102 atoms): 3,290 to 3,600 s each on 4 vCPUs (AMD EPYC).", "r²SCAN relaxation of the glass in our DFT code, 6 runs (102 atoms): 202 to 603 s each on 16 vCPUs (AMD EPYC, Intel Xeon).", "levels of the glass in our DFT code, once with HSE06 and twice with dielectric-dependent PBE0, 6 runs (102 atoms): 276 to 390 s each on 16 vCPUs (AMD EPYC)."]}